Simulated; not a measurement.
{"formula": "Sr2MgAsP", "space_group": "Cmc2_1", "property": "band gap", "method": {"name": "HSE06, without phonons or spin–orbit coupling, but for the values that name the coupling", "program": "dft", "known_error": "In our tests on 150 semiconductors to which it gave 1 to 4 eV, HSE06 missed the measured gap by 0.3 eV on average, and was up to about 1 eV too narrow in ionic ones."}, "notes": ["Coordinates of k are in the reciprocal axes of the conventional cell."], "structure": {"cell": {"a": 4.393, "b": 16.677, "c": 7.501}, "sites": [["Sr", "4a", 0, 0.0354, 0], ["Sr", "4a", 0, 0.2008, 0.3241], ["Mg", "4a", 0, 0.4062, 0.1461], ["As", "4a", 0, 0.1717, 0.7322], ["P", "4a", 0, 0.4426, 0.7973]], "relaxed_in": "r²SCAN+rVV10", "starting_structure": "a calculated one from the Open Quantum Materials Database"}, "values": {"band_gap_eV": 1.96, "gap_type": "indirect", "valence_top_at": "Γ", "conduction_bottom_at": "zone-boundary point k = (0, 1, 0)", "least_direct_gap_eV": 2.19, "least_direct_gap_at": "Γ", "band_gap_with_spin_orbit_eV": 1.93}, "ground_state": {"method": "r²SCAN+rVV10", "program": "dft", "energy_above_hull_meV_per_atom": 10, "band_gap_eV": 1.64, "magnetic_order": "none"}, "notes_on_the_results": {"notes": ["The gap with spin–orbit coupling is HSE06's, less the 0.03 eV that the coupling takes from the gap in r²SCAN on this structure.", "The remaining notes are on the crystal's structure and ground state.", "The crystal lies 10 meV per atom above another structure of this formula, one from OQMD in space group Cmc2_1 too but with its atoms arranged differently."]}, "run_times": {"this_property": ["HSE06 single point with band energies (10 atoms, 48 k-points, bands at 1 k-point): 15 s on 16 vCPUs (AMD EPYC).", "r²SCAN single point, 2 runs (10 atoms): 10 s (40 k-points) and 19 s (160 k-points) on 4 vCPUs (AMD EPYC).", "r²SCAN single point with band energies, 5 runs (10 atoms, 40 k-points): from 12 s (bands at 7 k-points) to 27 s (bands at 66 k-points) on 4 vCPUs (AMD EPYC), summing to 81 s.", "r²SCAN+SOC single point with band energies (10 atoms, 40 k-points, with a search for the band edges over many further k-points): 35 s on 16 vCPUs (AMD EPYC).", "Together these used 21 vCPU-minutes.", "Of these, the runs added for a study of the band edges with spin–orbit coupling (methods run: r²SCAN, r²SCAN+SOC) used 17 vCPU-minutes.", "A calculation may also rest on runs that weren't added for it."]}}